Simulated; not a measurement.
{"title": "On HfF₄(100), one Hf atom takes 1 CH₃CN", "sort": "ligand addition", "process": "A model of a step in thermal atomic layer etching. Materials and reagents are varied systematically, so this pair needn't be a known or workable etch.", "surface": "HfF₄(100). The reacting atom is one of the top Hf atoms, chosen for its low coordination. It starts with 6 F as neighbours, of which 1 F is terminal.", "notation": "Each energy is that of its equation's right side less the left, so it's negative where energy is released. What isn't in square brackets is a gas.", "series": [{"series": "On fluorides and fluorinated surfaces, a metal atom takes 1 CH₃CN", "what_changes": "the surface", "here": "HfF₄(100)"}, {"series": "On HfF₄(100), one Hf atom takes 1 of a neutral base", "what_changes": "the ligand", "here": "CH₃CN"}, {"series": "On HfF₄(100), one Hf atom takes one CH₃CN after another", "what_changes": "their number", "here": 1}], "method": {"slab": "The slab was cut from the crystal, at r²SCAN+rVV10's lattice, as a stoichiometric and nonpolar one whose ending the learned potential PET-MAD chose. Both its sides were relaxed in r²SCAN+rVV10 before its lowest atoms were held. For this record DFT relaxed all but the 54 held atoms of the slab's 160 (Hf₃₂F₁₂₈), in a periodic cell of 12.51 by 12.51 Å at 104° (1.52 nm²) that is 32.5 Å high.", "dft": "Plane-wave PAW DFT in our DFT code, with a cutoff of 570 eV (around which the plane waves fade out), the Γ point alone, Gaussian smearing of 0.02 eV and a dipole correction. Each gas is one molecule in a box, at the same cutoff. Structures were converged on r²SCAN+rVV10's own forces, to 0.03 eV/Å unless a doubt says otherwise, by our optimiser, in which a learned potential only chooses the next point. Each energy is then a single point with a search for lower electronic states, magnetic ones included. The values in HSE06-D3(BJ), rev-vdW-DF2, RPBE and ωB97M-V are such single points on r²SCAN+rVV10's structures, and not those methods' own minima or saddles. RPBE has no dispersion term, so can put a state that dispersion binds, as it does a large adsorbed molecule, far too high.", "search": "Each changed surface was searched with the potential PET-MAD-S 1.6, learned from r²SCAN without spin, with D3(BJ) added, in 144 to 480 relaxations from random starts, short hot dynamics, ligands placed anew and hops of anions. Only forms in which every ligand is whole and bonded to the reacting atom, and no other metal atom has moved by over 1.6 Å, were counted. Those counts include a deeper search, from new starts and with more moves of anions, for the surface without its Hf atom and 4 F. The vacancy was also searched without the limit on moves, which gained 0.1 eV at most. Molecules' shapes and spins were searched with the learned potential OrbMol-v2. DFT relaxed the lowest one or few of each, and its own lowest is given. A lower form may exist.", "crystal": "The bulk crystal is HfF₄ in the space group C2/c, relaxed in r²SCAN+rVV10, with a 3×3×4 mesh of k-points."}, "known_errors": ["This sort of step hasn't been checked against measurements on surfaces.", "A search with twice the effort and another seed led DFT to a form of one of the changed surfaces over 0.1 eV lower in 11 of 46 repeated cases (by up to 1.33 eV). Those repeats were made without any deeper search. On halides, slabs with 1.5 to 2.1 times the atoms changed 12 cases' energies by 0.076 eV on average (2.1% of their mean size), and by at most 0.22. VASP, on the same structures and where it found the same total moments, changed 26 cases' energies by 0.035 eV on average (1.3% of their mean size), and by at most 0.18. A finer k-mesh changed 24 cases' energies by 0.007 eV on average (0.2% of their mean size), and by at most 0.08.", "With two or more ligands on the atom, one search alone can miss a far lower form. ", "Molecules and crystals passed our check of the changes between like cases, against measured or tabulated enthalpies, which include the vibrations that these energies lack. r²SCAN+rVV10's mean errors, with their shares of the enthalpies' mean size, were 0.17 eV (5%) for 19 sublimations of halides, 0.10 eV (9%) for 13 gaseous dimers and adducts, 0.31 eV (33%) for 9 gas reactions that each exchange two to four F for Cl (half of it from InF₃ alone) and 0.33 eV (35%) for 4 reactions that form gaseous acetylacetonates. In the first two groups its values mostly lie above the enthalpies. On r²SCAN+rVV10's structures the four shares were 4, 8, 50 and 52% in HSE06-D3(BJ); 11, 10, 39 and 46% in rev-vdW-DF2; 43, 42, 41 and 53% in RPBE; 4, 5, 35 and 24% in ωB97M-V.", "Energies are electronic ones, extrapolated to no smearing, with no zero-point, thermal or entropy terms and no spin–orbit coupling. They hold for this slab and coverage, and the slab's size wasn't varied for this case.", "These are differences between minima. No barrier was calculated, nor any decomposition of the ligands, and each gas is the one written molecule, though some would condense or form larger ones."], "values": [{"quantity": "energy to take up the last ligand", "definition": "[the starting surface] + CH₃CN → [the surface with 1 CH₃CN on its Hf atom]", "eV": {"r²SCAN+rVV10": -1.72, "HSE06-D3(BJ)": -1.62, "rev-vdW-DF2": -1.49, "RPBE": -0.69, "ωB97M-V": -1.72}, "agreement": "The 4 methods with dispersion agree on the sign, and span 0.23 eV, or 13% of r²SCAN+rVV10's value. RPBE, without dispersion, has the same sign as r²SCAN+rVV10."}, {"quantity": "energy for the atom to leave with its ligands", "definition": "[the surface with 1 CH₃CN on its Hf atom] → [the surface without its Hf atom and 4 F] + HfF₄(CH₃CN)", "eV": {"r²SCAN+rVV10": 4.51, "HSE06-D3(BJ)": 4.06, "rev-vdW-DF2": 3.44, "RPBE": 1.0, "ωB97M-V": 4.57}, "agreement": "The 4 methods with dispersion agree on the sign, and span 1.13 eV, or 25% of r²SCAN+rVV10's value. RPBE, without dispersion, has the same sign as r²SCAN+rVV10."}, {"quantity": "energy for the atom to leave as its plain halide", "definition": "[the starting surface] → [the surface without its Hf atom and 4 F] + HfF₄", "eV": {"r²SCAN+rVV10": 3.65, "HSE06-D3(BJ)": 3.23, "rev-vdW-DF2": 2.69, "RPBE": 0.81, "ωB97M-V": 3.69}, "agreement": "The 4 methods with dispersion agree on the sign, and span 1.00 eV, or 27% of r²SCAN+rVV10's value. RPBE, without dispersion, has the same sign as r²SCAN+rVV10."}, {"quantity": "energy of the whole removal from this site", "definition": "[the starting surface] + CH₃CN → [the surface without its Hf atom and 4 F] + HfF₄(CH₃CN)", "eV": {"r²SCAN+rVV10": 2.79, "HSE06-D3(BJ)": 2.44, "rev-vdW-DF2": 1.95, "RPBE": 0.31, "ωB97M-V": 2.85}, "agreement": "The 4 methods with dispersion agree on the sign, and span 0.90 eV, or 32% of r²SCAN+rVV10's value. RPBE, without dispersion, has the same sign as r²SCAN+rVV10."}, {"quantity": "energy of the whole removal from the bulk crystal", "definition": "[one Hf atom's share of the bulk crystal] + CH₃CN → HfF₄(CH₃CN)", "eV": {"r²SCAN+rVV10": 1.87, "HSE06-D3(BJ)": 1.59, "rev-vdW-DF2": 1.23, "RPBE": -0.01, "ωB97M-V": 1.94}, "agreement": "The 4 methods with dispersion agree on the sign, and span 0.71 eV, or 38% of r²SCAN+rVV10's value."}], "states": {"about": "All of these are r²SCAN+rVV10's, unless a key names another method. An atom's number is its place in the cell, and a bonded neighbour is any atom within about 1.3 times the sum of the covalent radii. A slab's gap and edges are those of the whole thin slab at its k-points, surface states and underside included, so they aren't the material's own. Where a molecule has no bound empty level, its LUMO is a state of its box. The dipole is the whole cell's, and is positive where its positive end is on top. Numbers differ from state to state. Positions are those of the reacting atom, its ligands and their bonded neighbours, or of the atoms around a vacancy, with the vacuum along +z.", "each": [{"state": "the starting surface", "formula": "Hf₃₂F₁₂₈", "bonded_neighbours_Å": {"Hf30": "F148 1.87, F128 2.01, F134 2.02, F117 2.02, F139 2.04, F109 2.11"}, "bonds_that_tie_it_to_the_surface_Å": {"Hf30": [2.01, 2.02, 2.02, 2.04, 2.11]}, "bader_charges_e": {"Hf30": 2.91}, "gap_eV": {"r²SCAN+rVV10": 6.05, "HSE06-D3(BJ)": 7.61}, "band_edges_from_the_vacuum_eV": {"r²SCAN+rVV10": {"highest_filled": -10.83, "lowest_empty": -4.78}, "HSE06-D3(BJ)": {"highest_filled": -11.99, "lowest_empty": -4.38}}, "dipole_e_Å": 0.0, "positions_Å": "Hf30 4.20 6.51 17.83; F109 5.38 6.00 16.17; F117 4.10 4.52 18.15; F128 5.95 7.34 18.35; F134 3.69 8.34 17.14; F139 2.76 6.08 16.46; F148 3.32 6.80 19.46"}, {"state": "the surface with 1 CH₃CN on its Hf atom", "formula": "Hf₃₂C₂H₃NF₁₂₈", "other_starts_relaxed_by_dft_lie_higher_by_eV": [0.16, 0.34, 0.45], "bonded_neighbours_Å": {"Hf30": "F148 1.88, F128 2.07, F117 2.07, F134 2.07, F139 2.09, F109 2.10, N161 2.27"}, "bonds_that_tie_it_to_the_surface_Å": {"Hf30": [2.07, 2.07, 2.07, 2.09, 2.1]}, "ligands'_bonds_to_metal_atoms_Å": ["CH₃CN: N161–Hf30 2.27"], "rise_from_its_starting_place_Å": 0.02, "bader_charges_e": {"Hf30": 2.92, "N161": -1.43, "sum over the ligands": 0.12}, "gap_eV": {"r²SCAN+rVV10": 5.99, "HSE06-D3(BJ)": 7.36}, "band_edges_from_the_vacuum_eV": {"r²SCAN+rVV10": {"highest_filled": -9.96, "lowest_empty": -3.97}, "HSE06-D3(BJ)": {"highest_filled": -10.92, "lowest_empty": -3.56}}, "dipole_e_Å": 0.69, "positions_Å": "Hf30 4.27 6.50 17.85; F109 5.39 5.99 16.15; F117 3.78 4.51 18.13; F128 5.77 7.91 18.04; F134 3.50 8.29 17.14; F139 2.80 6.05 16.44; F148 3.40 6.85 19.48; N161 6.00 5.53 18.96; C162 6.84 5.17 19.65; C163 7.90 4.73 20.52; H164 7.49 4.52 21.50; H165 8.65 5.52 20.58; H166 8.35 3.83 20.11"}, {"state": "CH₃CN", "formula": "C₂H₃N", "bader_charges_e": {"N1": -1.26}}, {"state": "the surface without its Hf atom and 4 F", "formula": "Hf₃₁F₁₂₄", "other_starts_relaxed_by_dft_lie_higher_by_eV": [0.05, 0.13, 0.31], "bonded_neighbours_Å": {"F136": "Hf30 1.91", "F115": "Hf24 1.88", "Hf21": "F126 1.88, F138 1.89, F108 2.01, F109 2.11, F125 2.13, F112 2.14", "Hf24": "F115 1.88, F140 1.89, F141 2.03, F116 2.07, F121 2.11, F130 2.13", "Hf29": "F143 1.86, F129 2.03, F123 2.05, F128 2.06, F127 2.06, F137 2.08", "Hf22": "F52 2.02, F50 2.03, F112 2.04, F53 2.04, F45 2.08, F118 2.08, F111 2.09", "F126": "Hf21 1.88", "Hf25": "F139 1.88, F131 1.91, F122 2.13, F141 2.14, F117 2.15, F114 2.16, F108 2.20"}, "gap_eV": {"r²SCAN+rVV10": 5.8, "HSE06-D3(BJ)": 7.39}, "dipole_e_Å": -0.1, "positions_Å": "Hf21 -1.84 -3.47 17.81; Hf22 -2.16 -6.42 15.01; Hf24 2.93 2.53 17.92; Hf25 -0.41 0.39 17.89; Hf29 2.57 10.26 16.90; F115 2.97 4.06 19.01; F126 -1.27 -4.56 19.22; F136 2.88 6.15 16.21"}, {"state": "HfF₄(CH₃CN)", "formula": "HfC₂H₃NF₄", "bonded_neighbours_Å": {"Hf1": "F2 1.90, F4 1.91, F5 1.91, F3 1.91, N6 2.40"}, "bader_charges_e": {"Hf1": 2.8, "F2": -0.71, "F3": -0.71, "F4": -0.71, "F5": -0.71, "N6": -1.36}, "homo_lumo_gap_eV": {"r²SCAN+rVV10": 7.44, "HSE06-D3(BJ)": 8.95}, "positions_Å": "Hf1 7.38 11.09 7.54; F2 6.95 12.53 6.38; F3 6.44 9.68 6.65; F4 9.28 11.11 7.39; F5 6.61 11.76 9.16; N6 7.91 9.27 9.01; C7 8.18 8.40 9.71; C8 8.52 7.32 10.60; H9 9.56 7.05 10.47; H10 8.34 7.61 11.63; H11 7.90 6.45 10.36"}, {"state": "HfF₄", "formula": "HfF₄", "bonded_neighbours_Å": {"Hf1": "F5 1.89, F2 1.89, F4 1.89, F3 1.89"}, "bader_charges_e": {"Hf1": 2.78, "F5": -0.69}}]}, "run_times": ["r²SCAN+rVV10 relaxation in our DFT code, with the learned potential PET-MAD choosing the steps, 13 runs (155 to 166 atoms): 59 to 285 s each on 16 vCPUs (AMD EPYC, Intel Xeon).", "r²SCAN+rVV10 single point in our DFT code, with a search for lower electronic states, 13 runs (155 to 166 atoms): 144 to 985 s each on 16 vCPUs (AMD EPYC, Intel Xeon).", "search for low forms with the learned potential PET-MAD and D3(BJ), 3 runs (155 to 166 atoms): 2,191 to 5,680 s each on 16 vCPUs (AMD EPYC, Intel Xeon).", "search for low forms with the learned potential PET-MAD and D3(BJ), 3 runs (155 to 160 atoms): 2,916 to 3,122 s each on 32 vCPUs (AMD EPYC).", "rev-vdW-DF2 single point in our DFT code, with a search for lower electronic states, 4 runs (155 to 166 atoms): 68 to 191 s each on 16 vCPUs (AMD EPYC).", "RPBE single point in our DFT code, with a search for lower electronic states, 4 runs (155 to 166 atoms): 55 to 114 s each on 16 vCPUs (AMD EPYC).", "HSE06-D3(BJ) single point in our DFT code, with a search for lower electronic states, 2 runs (155 to 160 atoms): 26 to 29 s each on one H200.", "ωB97M-V single point in our DFT code, with a search for lower electronic states, 2 runs (155 to 160 atoms): 72 to 75 s each on one H200.", "HSE06-D3(BJ) single point in our DFT code, with a search for lower electronic states, 2 runs (155 to 166 atoms): 26 to 28 s each on one H100.", "ωB97M-V single point in our DFT code, with a search for lower electronic states, 2 runs (155 to 166 atoms): 77 to 86 s each on one H100.", "search for a molecule's low forms with the learned potential OrbMol-v2, 3 runs (5 to 11 atoms): 13 to 18 s each on 8 vCPUs (AMD EPYC, Intel Xeon).", "r²SCAN+rVV10 relaxation of a molecule in our DFT code, with the learned potential OrbMol-v2 choosing the steps, 3 runs (5 to 11 atoms): 18 to 36 s each on 16 vCPUs (AMD EPYC, Intel Xeon).", "r²SCAN+rVV10 single point of a molecule in our DFT code, with a search for lower electronic states, 2 runs (5 to 6 atoms): 57 to 62 s each on 8 vCPUs (AMD EPYC, Intel Xeon).", "rev-vdW-DF2 single point of a molecule in our DFT code, with a search for lower electronic states, 2 runs (5 to 6 atoms): 22 to 24 s each on 8 vCPUs (AMD EPYC).", "RPBE single point of a molecule in our DFT code, with a search for lower electronic states, 2 runs (5 to 6 atoms): 11 to 12 s each on 8 vCPUs (AMD EPYC).", "HSE06-D3(BJ) single point of a molecule in our DFT code, with a search for lower electronic states (6 atoms): 26 s on 8 vCPUs (AMD EPYC).", "a run of our DFT code that needed more memory (6 atoms): 226 s on 8 vCPUs (Intel Xeon).", "ωB97M-V single point of a molecule in our DFT code, with a search for lower electronic states, 2 runs (6 to 11 atoms): 77 to 486 s each on 16 vCPUs (AMD EPYC, Intel Xeon).", "r²SCAN+rVV10 single point of a molecule in our DFT code, with a search for lower electronic states (11 atoms): 118 s on 16 vCPUs (Intel Xeon 6975P-C).", "rev-vdW-DF2 single point of a molecule in our DFT code, with a search for lower electronic states (11 atoms): 34 s on 16 vCPUs (AMD EPYC).", "RPBE single point of a molecule in our DFT code, with a search for lower electronic states (11 atoms): 25 s on 16 vCPUs (Intel Xeon).", "HSE06-D3(BJ) single point of a molecule in our DFT code, with a search for lower electronic states (11 atoms): 120 s on 16 vCPUs (Intel Xeon).", "HSE06-D3(BJ) single point of a molecule in our DFT code, with a search for lower electronic states (5 atoms): 11 s on one H200.", "ωB97M-V single point of a molecule in our DFT code, with a search for lower electronic states (5 atoms): 17 s on one H100.", "r²SCAN+rVV10 single point of the bulk crystal in our DFT code, with a search for lower electronic states (30 atoms): 32 s on 16 vCPUs (AMD EPYC).", "rev-vdW-DF2 single point of the bulk crystal in our DFT code, with a search for lower electronic states (30 atoms): 13 s on 16 vCPUs (AMD EPYC).", "RPBE single point of the bulk crystal in our DFT code, with a search for lower electronic states (30 atoms): 12 s on 16 vCPUs (AMD EPYC).", "HSE06-D3(BJ) single point of the bulk crystal in our DFT code, with a search for lower electronic states (30 atoms): 26 s on one H200.", "ωB97M-V single point of the bulk crystal in our DFT code, with a search for lower electronic states (30 atoms): 43 s on one H200."]}